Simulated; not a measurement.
{"formula": "RbBiVI6", "space_group": "P312", "property": "band gap", "method": {"name": "HSE06, without phonons or spin–orbit coupling, but for the values that name the coupling", "program": "dft", "known_error": "In our tests on 44 magnetic insulators of 3d metals, HSE06 missed the measured gap, mostly an edge of absorption, by 0.7 eV on average, and was usually too wide."}, "notes": ["Whether the gap is direct is judged in the zone of the magnetic cell, which is twice as large as the crystal's primitive cell and folds its bands.", "Excitations within a partly filled d shell can absorb light far below this gap.", "That is with the moments along c, and is only an estimate, since a magnet's band edges may be other states in the two methods.", "The remaining notes are on the crystal's structure and ground state.", "r²SCAN+U+rVV10 can choose the wrong magnetic order, or give one to a crystal that really has none."], "caution": "The crystal's structure or ground state is in some doubt; see the notes after the results.", "structure": {"cell": {"a": 7.684, "c": 7.74}, "sites": [["Rb", "1a", 0, 0, 0], ["Bi", "1d", "1/3", "2/3", 0.5], ["V", "1f", "2/3", "1/3", 0.5], ["I", "6l", 0.3796, 0.0208, 0.2787]], "relaxed_in": "r²SCAN+U+rVV10 (U = 1 eV on V)", "starting_structure": "a calculated one from the Alexandria database"}, "values": {"band_gap_eV": 3.03, "gap_type": "indirect, but nearly direct", "least_direct_gap_eV": 3.04, "band_gap_with_spin_orbit_eV": 2.09, "sizes_of_the_largest_moments_within_atomic_spheres_μB": {"V": 2.7}}, "ground_state": {"method": "r²SCAN+U+rVV10", "program": "dft", "energy_above_hull_meV_per_atom": 48, "band_gap_eV": 2.43, "band_gap_with_spin_orbit_eV": 1.49, "magnetic_order": "antiferromagnetic", "kind_of_order_is_decided_in_this_method": false}, "notes_on_the_results": {"notes": ["The gap with spin–orbit coupling is HSE06's, less the 0.94 eV that the coupling takes from the gap in r²SCAN+U+rVV10 on this structure.", "The remaining notes are on the crystal's structure and ground state.", "The magnetic order is undecided, since the lowest states are too close to rank with confidence. The spins lie 7.7 Å or more apart and hardly couple, so they would be paramagnetic at all but the lowest temperatures.", "The gap depends on the order: in r²SCAN+U+rVV10 and on the same k-points, another state, with a net moment of 3.0 μB per formula unit, has a gap that is 0.11 eV narrower.", "The ground state's band edges weren't searched for again with spin–orbit coupling, so its gap with that may be too wide."]}, "run_times": {"this_property": ["HSE06 single point with band energies (18 atoms, 12 k-points, bands at 5 k-points, spin-polarised): 2.8 min on 32 vCPUs (Intel Xeon)."]}}